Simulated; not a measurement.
{"formula": "GdAg", "space_group": "Pm-3m", "property": "Mössbauer parameters", "of": {"nucleus": "155Gd"}, "method": {"name": "r²SCAN", "program": "dft", "known_error": "In our tests its isomer shifts missed 17 measured ones by 0.02 mm/s on average, of a range of 0.7."}, "notes": ["The parameters are for atoms at rest. Velocities are for the γ ray of 86.5 keV. The coupling is eQVzz, for the ground level's tabulated quadrupole moment Q of +1270 mb (Stone, IAEA, INDC(NDS)-0833, 2021).", "The isomer shift is against a source in SmPd₃, from the density at the nucleus by a straight line that is fitted to the measured shifts of 17 sites. Thirteen of those sites are in closely related silicides, and none is in an oxide. In our tests on three metals, Vzz was 0.4 to 1.6 times the measured one.", "Spin–orbit coupling is left out, which can move the gradients at and beside Gd. In our tests it moved some heavy elements' by next to nothing, and Bi's in Bi₂Se₃ by over half.", "The gradients are those of the magnetic state, whose order, uneven filling of the orbitals or slight distortion can give a site a gradient or an asymmetry that the structure's symmetry forbids.", "The remaining notes are on the crystal's structure and ground state.", "r²SCAN can choose the wrong magnetic order in a metal."], "caution": "The crystal's structure or ground state is in some doubt; see the notes after the results.", "values": {"sites": {"Gd": {"isomer_shift_mm_per_s": 0.18, "quadrupole_coupling_mm_per_s": -1.2, "Vzz_1e21_V_per_m2": -2.72, "asymmetry": 0, "Vzz_axis": "along ⟨100⟩"}}}, "structure": {"cell": {"a": 3.658}, "sites": [["Gd", "1a", 0, 0, 0], ["Ag", "1b", 0.5, 0.5, 0.5]], "relaxed_in": "r²SCAN", "starting_structure": "a measured one from the Crystallography Open Database"}, "ground_state": {"method": "r²SCAN", "program": "dft", "energy_above_hull_meV_per_atom": 0, "magnetic_order": "antiferromagnetic"}, "notes_on_the_results": {"notes": ["No hyperfine field is given, since in our tests at Eu and Gd its contact part was 3 to 8 times the whole measured field.", "The structure's symmetry would allow no gradient at Gd, but the magnetic order, or a distortion too slight to be shown, breaks that symmetry.", "The remaining notes are on the crystal's structure and ground state.", "In its magnetic order, a distortion strains the crystal by up to 1.1%, which is averaged out in the structure that is given."]}, "run_times": {"this_property": ["r²SCAN single point with electric field gradients, 2 runs (4 atoms, spin-polarised): 28 s (3,872 k-points) and 47 s (9,900 k-points) on 16 vCPUs (AMD EPYC)."]}}